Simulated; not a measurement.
{"formula": "MoNi2Pt5", "space_group": "Pbam", "property": "relaxed structure and formation energy", "method": {"name": "r²SCAN", "program": "dft", "known_error": "On magnetic metals in our tests, it missed measured formation enthalpies by 0.08 eV per atom and volumes by 2% on average. Its competing phases and elements may have used any of our builds. Put on one zero, their energies agreed within 0.13 meV per atom in nine of ten, but about one magnetic run in fifty ended in another state."}, "notes": ["A learned potential took the relaxation's first steps, and DFT finished it. No distortion of lower symmetry was looked for, except any that an order of spins or orbitals brings, so the crystal may be unstable against one.", "The values with spin–orbit coupling rest on a further run, with no atom moved and the spins started along c. All the others leave it out.", "The hull is built from a list of measured and predicted phases of these elements, in the same method. Most of those were relaxed by a learned potential and then loosely by DFT, which in a few left the potential's cell as it was.", "In our tests the cohesive energies of 22 transition metals missed by 0.4 eV per atom on average, and a compound carries its elements' errors in proportion.", "The states at the Fermi level are averaged over about 0.1 eV.", "A label such as Pt1 counts that element's sites, in the structure's order.", "The formation energy is relative to bcc Mo, ferromagnetic fcc Ni and fcc Pt.", "Our list of phases has no other structure of this formula, so none was compared."], "caution": "Some of these results are doubtful; see the notes after them.", "values": {"formation_energy_eV_per_atom": -0.165, "energy_above_hull_meV_per_atom": 60, "cohesive_energy_eV_per_atom": 5.58, "band_gap_eV": 0.0, "states_at_fermi_level_per_eV_per_atom": 0.9, "unenhanced_sommerfeld_coefficient_mJ_per_K2_per_mol_of_atoms": 2.13, "density_g_per_cm3": 17.37, "volume_Å3_per_atom": 14.2, "magnetic_order": "antiferromagnetic", "kind_of_order_is_decided_in_this_method": true, "net_moment_μB_per_formula_unit": 0.0, "formation_energy_with_spin_orbit_eV_per_atom": -0.157, "band_gap_with_spin_orbit_eV": 0.0, "states_at_fermi_level_with_spin_orbit_per_eV_per_atom": 0.92, "dimensions_of_bonding": 3, "is_polar": false, "nearest_neighbours_Å": {"Ni–Pt": 2.63, "Mo–Pt": 2.65, "Pt–Pt": 2.7}, "neighbours": {"Mo": "8 Pt (2 at 2.65, 4 at 2.67 and 2 at 2.72 Å) and 4 Ni at 2.69 Å [cuboctahedron]", "Ni": "10 Pt at 2.63 to 2.83 Å and 2 Mo at 2.69 Å [cuboctahedron]", "Pt1": "6 Pt (4 at 2.70 and 2 at 2.81 Å), 4 Ni at 2.70 Å and 2 Mo at 2.72 Å [cuboctahedron]", "Pt2": "1 Mo at 2.65 Å, 4 Ni (2 at 2.67 and 2 at 2.81 Å) and 7 Pt (4 at 2.72, 2 at 2.78 and 1 at 2.81 Å) [cuboctahedron]", "Pt3": "4 Ni at 2.63 to 2.83 Å, 2 Mo at 2.67 Å and 6 Pt (2 at 2.70, 2 at 2.72 and 2 at 2.78 Å) [cuboctahedron]"}, "shortest_distances_of_other_pairs_Å": {"Ni–Ni": 3.78, "Mo–Mo": 3.83}, "lowest_mixture_of_other_formulas": [{"formula": "NiPt", "space_group": "P4/mmm", "share_of_atoms": 0.5, "formation_energy_eV_per_atom": -0.132, "structure_is_from": "the Materials Project"}, {"formula": "MoPt4", "space_group": "I4/m", "share_of_atoms": 0.312, "formation_energy_eV_per_atom": -0.279, "structure_is_by_analogy": true}, {"formula": "MoPt2", "space_group": "Immm", "share_of_atoms": 0.188, "formation_energy_eV_per_atom": -0.387, "structure_is_from": "the Materials Project"}], "energy_above_that_mixture_meV_per_atom": 60}, "structure": {"cell": {"a": 5.432, "b": 10.91, "c": 3.834}, "sites": [["Mo", "2a", 0, 0, 0], ["Ni", "4h", 0.2483, 0.1215, 0.5], ["Pt", "2c", 0, 0.5, 0], ["Pt", "4g", 0.0089, 0.2426, 0], ["Pt", "4h", 0.2455, 0.8806, 0.5]], "relaxed_in": "r²SCAN", "before_relaxation": {"source": "a calculated one from the Alexandria database", "space_group": "Pbam", "cell": {"a": 5.49, "b": 11.035, "c": 3.851}, "sites": [["Mo", "2a", 0, 0, 0], ["Ni", "4h", 0.246, 0.1214, 0.5], ["Pt", "2c", 0, 0.5, 0], ["Pt", "4g", 0.0054, 0.2429, 0], ["Pt", "4h", 0.2471, 0.8804, 0.5]]}}, "notes_on_the_results": {"notes": ["Only some starts reach its moments, and DFT often gives such a metal moments that the real one lacks, so this one's may not be real."]}, "run_times": {"relaxation_and_ground_state": ["The learned potential PET-OMat, first guess at the structure, which DFT may not use (16 atoms): 12 s on 4 vCPUs (AMD EPYC).", "r²SCAN single point, 5 runs (16 atoms): from 26 s (192 k-points, light settings) to 48 s (48 k-points, spin-polarised) on 4 vCPUs (Intel Xeon), summing to 2.9 min.", "r²SCAN single point, 26 runs: from 12 s (16 atoms, 210 k-points, spin-polarised, light settings) to 90 s (32 atoms, 108 k-points, spin-polarised, light settings) on 16 vCPUs, summing to 16 min.", "r²SCAN relaxation, 4 runs: from 12 s (16 atoms, 180 k-points, 5 steps) to 3.1 min (32 atoms, 210 k-points, spin-polarised, 5 steps) on 16 vCPUs (Intel Xeon), summing to 4.2 min.", "r²SCAN single point with band energies (32 atoms, 210 k-points, bands at 126 k-points, spin-polarised): 2.9 min on 16 vCPUs (Intel Xeon).", "r²SCAN single point with density of states (32 atoms, 54 k-points, 432-point k-mesh for the density of states, spin-polarised): 73 s on 16 vCPUs (Intel Xeon).", "r²SCAN+SOC single point with density of states (32 atoms, 54 k-points, 432-point k-mesh for the density of states): 4.5 min on 16 vCPUs (Intel Xeon).", "Together these used 7.9 vCPU-hours."]}}